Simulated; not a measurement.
{"material": "amorphous In₈₀Si₂₀ oxide", "nominal_atomic_percent": {"In": 30.77, "O": 61.54, "Si": 7.69}, "how_its_cells_were_made": "The learned potential PET-MAD-S 1.6 cooled 6 melts of about 98 atoms (starting temperature 3200 to 3900 K) at 71 to 87 K/ps, with its pressure corrected to DFT's, to 45% of their starting temperature, and then to 300 K in a few ps. VASP, in r²SCAN+rVV10 without spin, then relaxed each glass's atoms and volume at 0 K. Springs kept the hot anions from pairing. So fast a quench leaves more disorder than a real glass has, and the composition may really crystallise or unmix.", "cell": "Number 1 of 6. One cell's values scatter about the glass's.", "atoms_in_the_cell": {"In": 30, "O": 61, "Si": 8}, "structure": {"method": "A learned potential's quench, last relaxed in r²SCAN+rVV10 by our DFT code.", "cubic_cell_side_angstrom": 10.911, "positions_angstrom": {"In": [[5.2, 6.9, 4.2], [0.06, 8.47, 3.48], [10.61, 0.06, 5.45], [1.03, 5.94, 1.81], [2.83, 8.43, 5.65], [7.87, 6.46, 2.44], [9.41, 0.41, 1.33], [8.88, 6.45, 5.74], [2.99, 9.34, 2.18], [4.5, 2.69, 8.72], [4.34, 1.07, 0.67], [2.92, 1.61, 5.5], [7.27, 1.59, 6.2], [3.29, 4.66, 6.44], [1.08, 6.52, 8.15], [1.81, 0.89, 9.81], [9.72, 1.21, 8.82], [7.18, 2.88, 0.58], [9.06, 2.87, 3.68], [9.47, 8.87, 7.83], [7.89, 9.38, 4.36], [6.0, 1.26, 3.3], [3.65, 3.52, 2.98], [3.92, 8.88, 9.71], [6.36, 7.85, 7.48], [0.68, 5.0, 5.07], [7.95, 4.56, 8.56], [6.1, 9.02, 1.34], [0.79, 8.98, 10.7], [6.81, 0.1, 9.37]], "O": [[0.93, 9.24, 5.23], [9.24, 1.62, 5.35], [3.58, 10.49, 5.99], [10.6, 10.59, 7.56], [3.09, 5.47, 2.2], [0.82, 6.53, 3.76], [4.86, 7.64, 6.07], [9.91, 8.12, 9.98], [4.84, 10.61, 2.25], [8.77, 4.07, 10.57], [4.87, 4.78, 5.02], [0.29, 5.05, 9.39], [7.8, 6.33, 7.6], [1.16, 8.03, 1.58], [10.62, 1.73, 2.44], [6.73, 3.73, 6.8], [6.3, 4.65, 9.79], [10.42, 7.21, 7.01], [7.84, 1.56, 2.24], [4.23, 7.82, 1.02], [0.02, 0.02, 10.51], [0.15, 4.17, 1.29], [8.41, 4.29, 2.11], [6.98, 3.05, 4.4], [2.72, 10.12, 0.17], [0.93, 4.37, 7.06], [5.88, 1.88, 10.09], [5.17, 7.15, 9.13], [6.69, 0.08, 4.85], [4.2, 4.79, 8.34], [5.32, 1.16, 7.38], [0.62, 2.31, 8.87], [9.62, 4.59, 4.87], [7.74, 8.98, 9.21], [5.3, 2.69, 1.75], [5.62, 5.9, 2.28], [8.02, 0.57, 7.81], [6.61, 8.21, 3.17], [2.01, 7.99, 9.31], [3.5, 8.09, 3.72], [3.19, 10.8, 8.55], [7.11, 5.74, 4.75], [8.02, 8.6, 6.29], [9.07, 7.5, 3.88], [9.68, 6.31, 1.2], [5.44, 10.1, 10.63], [3.22, 2.24, 10.33], [1.17, 1.28, 4.52], [2.33, 3.86, 4.64], [5.29, 9.59, 8.0], [7.34, 7.37, 0.41], [4.44, 2.11, 4.31], [8.43, 1.21, 10.5], [3.1, 2.7, 7.19], [9.5, 3.36, 7.99], [2.47, 1.89, 2.2], [9.65, 10.18, 3.58], [8.4, 9.53, 0.9], [2.29, 6.51, 6.42], [1.26, 10.47, 2.54], [4.15, 5.46, 10.86]], "Si": [[0.14, 3.8, 8.37], [4.35, 10.76, 7.4], [8.41, 8.39, 10.62], [4.31, 6.2, 1.36], [9.58, 4.7, 0.93], [6.44, 4.32, 5.28], [1.19, 1.16, 2.86], [5.01, 5.59, 9.5]]}}, "density": {"method": "The volume that VASP's r²SCAN+rVV10 gave after the learned potential's quench.", "known_error": "It was 4% from the measured density (root mean square) in 45 oxide glasses and dense films.", "g_per_cm3": 5.94}, "thermal_conductivity": {"method": "Calculated by the harmonic theory of Allen and Feldman, in r²SCAN+rVV10 without spin, by our plane-wave PAW DFT code. That relaxed the cell's atoms again at its volume, to 0.003 eV/Å, and found its force constants by perturbation theory, at 500 eV and Γ. They were interpolated to 4×4×4 wavevectors, with the long-ranged forces of the Born charges. A mode's diffusivity sums its couplings to the others by the heat flux, and we gave that sum's delta function a Gaussian's standard deviation of 1.1 meV, which is four spacings of the lower half of the modes. The modes have Bose–Einstein statistics, and the structure is frozen at every temperature. Anharmonicity, the long free paths of sound waves, any electrons' heat and a film's interfaces are left out.", "known_error": "It usually reads low, and it failed its check on films. For about 55 bulk oxide glasses at room temperature, it gave a median 0.8 of the measured value, and 0.65 to 1.1 for eight in ten. About a quarter of those were measured as diffusivities, which we multiplied by our own heat capacities. For 19 oxide and nitride films the median was 0.8 too, but that range was 0.5 to 1.6, and it predicted the changes between one laboratory's films no better than assuming none. In–Zn and In–Ga–Zn oxides read 0.45 to 0.75, and no oxide of Hf or Zr could be checked. Other temperatures are nearly unchecked, and the cold values can be much lower still, as Si₃N₄'s was at 100 K.", "at_300_k_w_per_m_k": 0.664, "along_x_y_and_z_at_300_k_w_per_m_k": [0.681, 0.671, 0.64], "by_temperature_w_per_m_k": {"100 K": 0.391, "150 K": 0.503, "200 K": 0.578, "250 K": 0.628, "300 K": 0.664, "400 K": 0.708, "500 K": 0.732, "600 K": 0.747}}, "dielectric_response": {"method": "Perturbation theory in r²SCAN+rVV10 by our DFT code, on a shifted 2×2×2 mesh, with the ions' part from the harmonic modes at Γ. One soft mode can dominate that part in a cell.", "known_error": "These weren't themselves checked against measurements. In 356 oxide cells both constants were a median 2% above those of a method in VASP, whose static constant erred by about 25% against measured oxides. That one was 1.6 to 1.8 times too high for five of nine films with much La or Zr, and only 0.4 to 0.6 of the four highest measured constants, those of Nb₂O₅, SrTa₂O₆, LaLuO₃ and a bismuth borate.", "electronic_dielectric_constant": 3.89, "static_dielectric_constant": 13.5, "mean_born_charges_e": {"In": 3.23, "O": -2.01, "Si": 3.21}}, "run_times": ["r²SCAN+rVV10 relaxation, perturbation theory with a field and Allen–Feldman sums in our DFT code (99 atoms): 575 s on 16 vCPUs (AMD EPYC)."]}